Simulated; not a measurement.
{"material": "amorphous C₈₉Si₁₁ at 3.115 g/cm³", "nominal_atomic_percent": {"C": 89.0, "Si": 11.0}, "how_its_cells_were_made": "Learned potentials (NEPs) cooled 6 melts of about 100 atoms (starting temperature 4800 to 5500 K) at 43 to 720 K/ps, at the stated density. Of several coolings of each, the amorphous one of lowest energy was annealed by the learned potential PET-MAD. The amorphous ones were 6 from NEP89. VASP, in r²SCAN+rVV10 without spin, then relaxed each glass's atoms at 0 K. Springs hindered gas molecules from forming while it was hot. The density is an input. So fast a quench leaves far more dangling bonds than a real film has, and the composition may really crystallise or unmix.", "cell": "Number 4 of 6. One cell's values scatter about the glass's.", "atoms_in_the_cell": {"C": 89, "Si": 11}, "structure": {"method": "A learned potential's quench, last relaxed in r²SCAN+rVV10 by our DFT code.", "cubic_cell_side_angstrom": 9.023, "positions_angstrom": {"C": [[1.78, 3.04, 4.19], [4.13, 2.94, 5.22], [7.77, 8.72, 0.7], [7.62, 3.47, 6.38], [5.07, 7.94, 8.46], [3.59, 0.15, 2.16], [2.22, 4.25, 3.38], [0.2, 1.0, 3.9], [5.84, 8.39, 4.64], [1.31, 8.62, 1.76], [4.27, 7.16, 3.38], [1.0, 7.01, 3.86], [5.57, 7.13, 2.6], [2.84, 2.61, 5.15], [1.72, 3.75, 8.66], [0.28, 5.13, 6.93], [7.45, 3.27, 0.75], [2.37, 0.52, 1.32], [8.17, 7.49, 5.38], [6.61, 5.38, 7.73], [3.7, 5.4, 1.83], [7.3, 1.48, 2.75], [1.81, 1.88, 1.87], [4.68, 1.59, 0.2], [5.64, 4.65, 5.55], [8.03, 5.09, 2.8], [0.83, 5.55, 1.09], [5.59, 3.96, 3.26], [2.63, 1.47, 5.95], [0.34, 8.0, 8.17], [1.63, 4.65, 7.44], [8.62, 7.46, 4.1], [8.06, 3.67, 3.05], [7.87, 8.06, 2.95], [5.36, 2.9, 8.65], [2.73, 4.18, 1.89], [4.1, 4.68, 7.42], [5.4, 0.26, 0.11], [7.99, 4.45, 7.49], [6.14, 0.64, 2.3], [6.45, 0.26, 0.95], [2.88, 5.85, 5.49], [8.27, 3.6, 8.74], [2.99, 2.8, 1.43], [3.39, 1.55, 8.39], [4.7, 1.08, 2.6], [1.47, 1.77, 3.41], [6.99, 1.91, 4.14], [4.14, 3.68, 8.33], [7.64, 0.45, 6.03], [4.63, 4.12, 4.5], [3.24, 8.12, 2.91], [7.92, 8.5, 8.26], [8.21, 1.48, 5.0], [0.39, 2.02, 1.22], [6.92, 4.14, 5.24], [6.9, 8.21, 5.73], [5.4, 5.01, 6.85], [2.81, 5.05, 6.82], [4.41, 2.25, 1.68], [1.42, 6.18, 5.15], [2.54, 0.39, 8.82], [6.07, 3.74, 0.71], [1.72, 4.58, 0.84], [1.8, 8.46, 6.54], [0.58, 4.9, 5.44], [5.29, 3.44, 1.96], [8.03, 7.48, 1.53], [1.34, 0.12, 7.86], [7.8, 0.76, 7.4], [6.37, 8.29, 3.14], [1.76, 8.19, 3.21], [0.48, 2.81, 8.85], [6.99, 3.38, 3.98], [1.53, 0.4, 4.1], [3.68, 5.89, 3.09], [2.97, 2.95, 8.85], [8.81, 2.65, 5.84], [3.74, 1.19, 6.91], [4.86, 1.9, 6.12], [4.66, 7.46, 4.77], [8.08, 2.64, 1.94], [0.63, 3.58, 5.03], [2.0, 0.37, 5.47], [9.01, 0.51, 1.44], [6.26, 5.27, 0.21], [3.34, 5.0, 4.18], [8.4, 0.48, 2.8], [3.87, 7.05, 5.79]], "Si": [[6.57, 7.37, 7.47], [0.42, 1.67, 7.38], [0.57, 7.06, 6.56], [0.79, 5.46, 2.99], [6.44, 5.64, 3.47], [3.61, 8.26, 7.3], [0.72, 7.28, 0.75], [5.31, 1.14, 4.5], [6.36, 2.28, 7.18], [7.84, 5.71, 1.12], [4.98, 6.5, 0.84]]}}, "density": {"method": "It's an input.", "g_per_cm3": 3.11}, "pressure": {"method": "The static pressure at that density, in r²SCAN+rVV10 by our DFT code.", "known_error": "It was within 1.5 GPa of VASP's in 19 films. It depends on the quench, and isn't a prediction of a deposited film's stress.", "gpa": 9.7}, "thermal_conductivity": {"method": "Calculated by the harmonic theory of Allen and Feldman, in r²SCAN+rVV10 without spin, by our plane-wave PAW DFT code. That relaxed the cell's atoms again at its volume, to 0.003 eV/Å, and found its force constants by perturbation theory, at 500 eV and the k-point (¼, ¼, ¼). They were interpolated to 4×4×4 wavevectors. The long-ranged forces of the Born charges are left out in this cell, where the filled and empty levels at that k-point, which may be a defect's, lie within 0.5 eV, and the levels there are smeared by 0.05 eV. A mode's diffusivity sums its couplings to the others by the heat flux, and we gave that sum's delta function a Gaussian's standard deviation of 2.7 meV, which is four spacings of the lower half of the modes. The modes have Bose–Einstein statistics, and the structure is frozen at every temperature. Anharmonicity, the long free paths of sound waves, any electrons' heat and a film's interfaces are left out.", "known_error": "It failed its check, and can read far too low. For 17 films of silicon nitride, silicon and carbon at room temperature, it gave a median 0.7 of the measured value, and 0.4 to 1.0 for eight in ten. It told them apart no better than one constant does. Hydrogenated silicon came out at a third of the measured value, and a bulk diamond-like carbon at under a tenth. Three carbon films read 0.8 to 1.5 at room temperature, and 0.4 to 0.9 at 100 K.", "cautions": ["Some of these results are doubtful; see the notes after them."], "at_300_k_w_per_m_k": 1.65, "along_x_y_and_z_at_300_k_w_per_m_k": [1.7, 1.4, 1.85], "by_temperature_w_per_m_k": {"100 K": 0.401, "150 K": 0.751, "200 K": 1.09, "250 K": 1.4, "300 K": 1.65, "400 K": 2.02, "500 K": 2.26, "600 K": 2.42}, "notes_on_the_results": {"cautions": ["In this cell, halving or doubling the Gaussian changes the value at 100 K by 31%."]}}, "run_times": ["r²SCAN+rVV10 relaxation, perturbation theory and Allen–Feldman sums in our DFT code (100 atoms): 316 s on 16 vCPUs (AMD EPYC)."]}